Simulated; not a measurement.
{"formula": "Ag2CrO4", "space_group": "Fd-3m", "property": "refractive index and optical absorption", "method": {"name": "r²SCAN by independent particles, moved to HSE06's gap, without excitons, local fields, phonons or spin–orbit coupling", "program": "dft", "known_error": "In our tests on 54 crystals with direct gaps over 1.2 eV, it missed the refractive index measured below the gap by 3% on average, while Abbe numbers were about a quarter too high, and absorption near the edge was often only half the measured."}, "notes": ["The chromate ion also absorbs light below this gap, by an excitation within the ion, so the gap is no edge of absorption. The onsets and the Abbe number are then too high, and the index too low.", "The onsets share the error of HSE06's gap. We have no test on chromates, and in our tests on 35 oxides of other early transition metals with wide gaps, HSE06 lay 1.0 eV above the measured edge of absorption on average.", "The remaining notes are on the crystal's structure and ground state.", "The gap in r²SCAN is typically 20 to 30% too narrow, by our tests."], "caution": "Some of these results are doubtful; see the notes after them.", "values": {"refractive_index_at_long_wavelengths": 2.53, "electronic_permittivity": 6.4, "refractive_index_at_589_nm": 2.82, "abbe_number": null, "onset_of_direct_absorption_at_1_per_μm_eV": 2.5, "onset_above_band_gap_eV": 0.0, "onset_of_direct_absorption_at_10_per_μm_eV": 2.63, "direct_absorption_at_589_nm_per_μm": 0, "efficiency_of_an_ideal_solar_cell_0.5_μm_thick_by_direct_absorption_percent": 12.6}, "structure": {"origin_choice": 2, "cell": {"a": 8.991}, "sites": [["Ag", "16c", 0, 0, 0], ["Cr", "8b", 0.375, 0.375, 0.375], ["O", "32e", 0.2686, 0.2686, 0.2686]], "relaxed_in": "r²SCAN", "starting_structure": "a guess, made by putting other elements into another crystal's structure, and relaxing or resizing it with learned potentials"}, "ground_state": {"method": "r²SCAN", "program": "dft", "energy_above_hull_meV_per_atom": 0, "magnetic_order": "none"}, "notes_on_the_results": {"notes": ["Every transition is moved up by 1.00 eV, which makes the least direct gap 2.50 eV, as in HSE06. That is also its band gap.", "The transition across r²SCAN's least direct gap, at Γ, is weak: its Kane energy 2|p|²/m is 0.75 eV, as a mean over polarisations. Several states lie at each end, and the Kane energy is summed over those at one end. The first transition at that point whose mean Kane energy is 1 eV or more lies 1.47 eV higher.", "Up to 9 eV, the mean ε₂, smoothed, has a peak of 11 at 5.0 eV.", "The index rises by 0.5312 from 656 to 486 nm, for an Abbe number of 3.4, which doesn't count, since the crystal absorbs at or near those wavelengths.", "Sunlight (AM1.5G) offers 6.3 mA/cm² above the band gap of 2.50 eV, of which a film 500 nm thick on a mirror, with no reflection at its front, absorbs 6.2. With only the radiative loss of a perfect absorber with that gap, a film's efficiency would be 12.6%.", "Spin–orbit coupling, which is left out, narrows the band gap by 0.06 eV, and may move the onsets by as much."]}, "run_times": {"this_property": ["HSE06 single point with band energies (14 atoms, 5×5×5 k-mesh, bands at 4 k-points): 39 s on 16 vCPUs (AMD EPYC).", "r²SCAN single point with independent-particle optics, 2 runs (14 atoms, 5×5×5 k-mesh): 11 s (1 k-point for the optics, 29 empty bands) and 62 s (51 empty bands) on 4 vCPUs (AMD EPYC).", "Together these used 15 vCPU-minutes."]}}